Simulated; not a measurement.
{"series": "Zr through openings in monolayer h-BN", "what_changes": "the opening", "about": "These values are gathered from the members' own records, and the series may have further members that aren't given here. A pair of members is compared in the methods that have both. The methods disagree on it if two put it in opposite orders, each by more than any stated margin, and it's otherwise too close to tell if one is within that margin. Signs are counted likewise. A percentage is null where the mean size is within the margin. Agreement between methods doesn't show that they're right.", "quantities": [{"quantity": "the barrier for one neutral atom to pass through, from where it lands on the upper face (0 where it falls into the opening; a low one can hide a deep trap, as it leaves out the energy to get away), in eV", "methods_and_checks": ["Plane-wave PAW DFT in our DFT code, on a neutral, free-standing sheet. r²SCAN+rVV10 (in TaS₂ and NbS₂, rev-vdW-DF2) relaxed the minima and paths, which the learned potential PET-MAD-S 1.6 proposed, and the other functionals are single points at its structures. The barriers are unchecked, as we found no measured one for a metal's passage through a known opening. Against related measurements, mostly on supported sheets or bulk crystals, r²SCAN+rVV10 missed two of our marks. Taking a top under the free atom's energy plus 0.3 eV as passable, it gave 4 of 5 reported outcomes (3 of them inferred with DFT's help), but not the only one that was blocked, Au at bilayer silica. For K on graphene it gave a binding 46% (0.46 eV) stronger, and a height just over 7% lower, than those on graphite, against marks of 25% and 7%. It met our marks on 6 bond lengths in graphene's holes (1.2% off on average; 4 are EXAFS fits of N-doped carbon powders) and on adatoms' sites and magnetism (5 of 6 right, but not Co's site). The search can miss a lower path or minimum. A second one, with other random starts and twice the effort, moved 5 of 58 random cases' barriers by over 0.1 eV: one down by 0.4 eV (53%), and four up by 8 to 14%. Another learned potential led DFT to a barrier over 0.1 eV lower in 2 of 27 (by 4 to 5%), and to such a deeper minimum in 1 of 28 (by 7% of its binding). Cells about twice as large moved 10 barriers by 0.05 eV on average (1.5% of their mean, but 45% of the smallest), and their binding energies by up to 7%, though the cases that depend most on the k-mesh weren't among them. In 4 cases VASP, on the same structures, differed by up to 0.02 eV in the barrier (at most 8%) and up to 0.13 eV in the binding energy (29% of that one)."], "members": [{"member": "a 21.8° tilt boundary of pentagons and heptagons, with B–B bonds", "note": "In r²SCAN+rVV10 the cell's moment is 4 μB at the upper landing and 2 at the top, so the barrier assumes that the spin changes freely on the way.", "r²SCAN+rVV10": 2.91, "HSE06+rVV10": 2.97, "rev-vdW-DF2": 2.6, "RPBE": 2.6}, {"member": "a 21.8° tilt boundary of pentagons and heptagons, with N–N bonds", "note": "A trap lies on the path, out of which the atom has to climb about 3.6 eV in r²SCAN+rVV10, more than the barrier from above. On the way from below the atom meets a trap, out of which it has to climb about 3.7 eV in r²SCAN+rVV10, more than the barrier from that side. The highest hop stays outside the sheet, on one face, so the crossing itself is easier than the barrier. In r²SCAN+rVV10 the cell's moment is 4 μB at the upper landing and 2 at the top, so the barrier assumes that the spin changes freely on the way.", "r²SCAN+rVV10": 0.67, "HSE06+rVV10": 0.72, "rev-vdW-DF2": 0.4, "RPBE": 0.56}, {"member": "no defect", "note": "In r²SCAN+rVV10 the cell's moment is 4 μB at the upper landing and 0 at the top, so the barrier assumes that the spin changes freely on the way.", "r²SCAN+rVV10": 5.42, "HSE06+rVV10": 5.6, "rev-vdW-DF2": 4.91, "RPBE": 4.7}, {"member": "a single B vacancy", "note": "In r²SCAN+rVV10 the opening holds the atom 10.9 eV more tightly than the perfect sheet does, so getting away costs more than passing.", "r²SCAN+rVV10": 2.15, "HSE06+rVV10": 2.13, "rev-vdW-DF2": 2.1, "RPBE": 2.16}, {"member": "a single B vacancy whose 3 rim atoms are replaced by O", "note": "A trap lies on the path, out of which the atom has to climb about 1.7 eV in r²SCAN+rVV10, more than the barrier from above. The highest hop stays outside the sheet, on one face, so the crossing itself is easier than the barrier. In r²SCAN+rVV10 the cell's moment is 4 μB at the upper landing and 2 at the top, so the barrier assumes that the spin changes freely on the way.", "r²SCAN+rVV10": 1.24, "HSE06+rVV10": 1.21, "rev-vdW-DF2": 0.85, "RPBE": 0.68}, {"member": "a single N vacancy", "note": "A trap lies on the path, out of which the atom has to climb about 4.1 eV in r²SCAN+rVV10, more than the barrier from above.", "r²SCAN+rVV10": 3.05, "HSE06+rVV10": 3.21, "rev-vdW-DF2": 3.1, "RPBE": 3.02}, {"member": "a divacancy", "note": "In r²SCAN+rVV10 the opening holds the atom 8.2 eV more tightly than the perfect sheet does, so getting away costs more than passing. A fresh run at the top of the path ended 0.14 eV over the relaxation's electronic state. The lower energy is given, and the other runs there started from the fresh one.", "r²SCAN+rVV10": 1.37, "HSE06+rVV10": 1.49, "rev-vdW-DF2": 1.48, "RPBE": 1.51}, {"member": "a four-atom hole (one B and its three neighbours)", "note": "From above the atom relaxes as far as it does from below, so no barrier was found on the way in. What holds it back is the depth of its minimum. In r²SCAN+rVV10 the opening holds the atom 2.8 eV more tightly than the perfect sheet does, so getting away costs more than passing.", "r²SCAN+rVV10": 0.0}, {"member": "a four-atom hole (one N and its three neighbours)", "note": "From above the atom relaxes as far as it does from below, so no barrier was found on the way in. What holds it back is the depth of its minimum. In r²SCAN+rVV10 the opening holds the atom 13.2 eV more tightly than the perfect sheet does, so getting away costs more than passing.", "r²SCAN+rVV10": 0.0}, {"member": "a four-atom hole (one N and its three neighbours) whose 6 rim atoms are replaced by O", "note": "From above the atom relaxes as far as it does from below, so no barrier was found on the way in. What holds it back is the depth of its minimum. Another drop stopped further out, at a height of 1.8 Å and 0.4 eV higher in r²SCAN+rVV10, and the hop in from there wasn't climbed. In r²SCAN+rVV10 the opening holds the atom 0.5 eV more tightly than the perfect sheet does, so getting away costs more than passing.", "r²SCAN+rVV10": 0.0}, {"member": "a four-atom hole (one N and its three neighbours) whose 6 rim atoms each carry one H", "note": "In r²SCAN+rVV10 the cell's moment is 4 μB at the upper landing and 2 at the top, so the barrier assumes that the spin changes freely on the way.", "r²SCAN+rVV10": 1.06, "HSE06+rVV10": 1.12, "rev-vdW-DF2": 0.8, "RPBE": 1.13}, {"member": "a six-atom hole (one ring)", "note": "From above the atom relaxes as far as it does from below, so no barrier was found on the way in. What holds it back is the depth of its minimum. In r²SCAN+rVV10 the opening holds the atom 7.1 eV more tightly than the perfect sheet does, so getting away costs more than passing.", "r²SCAN+rVV10": 0.0}, {"member": "a six-atom hole (one ring) whose 6 rim atoms each carry one H", "r²SCAN+rVV10": 0.27, "HSE06+rVV10": 0.31, "rev-vdW-DF2": 0.24, "RPBE": 0.2}], "agreement": {"margin": 0.1, "all methods": {"on_each_member's_sign": {"agree": 9, "disagree": 0}, "on_each_pair's_order": {"agree": 35, "disagree": 1}}, "HSE06+rVV10 against r²SCAN+rVV10": {"on_each_member's_sign": {"agree": 9, "disagree": 0}, "on_each_pair's_order": {"agree": 35, "disagree": 0, "too_close_to_tell": 1}, "mean_difference": 0.0689, "mean_absolute_difference_as_percent_of_the_mean_size": 4.0, "mean_absolute_difference_in_changes_between_members_as_percent_of_their_mean_size": 4.8}, "rev-vdW-DF2 against r²SCAN+rVV10": {"on_each_member's_sign": {"agree": 9, "disagree": 0}, "on_each_pair's_order": {"agree": 35, "disagree": 0, "too_close_to_tell": 1}, "mean_difference": -0.184, "mean_absolute_difference_as_percent_of_the_mean_size": 10.9, "mean_absolute_difference_in_changes_between_members_as_percent_of_their_mean_size": 14.2}, "RPBE against r²SCAN+rVV10": {"on_each_member's_sign": {"agree": 9, "disagree": 0}, "on_each_pair's_order": {"agree": 35, "disagree": 1}, "mean_difference": -0.176, "mean_absolute_difference_as_percent_of_the_mean_size": 11.1, "mean_absolute_difference_in_changes_between_members_as_percent_of_their_mean_size": 18.7}}}, {"quantity": "the atom's binding energy in the deepest minimum that was found at the opening with the sheet's atoms in their places, from the free atom (positive where it binds), in eV", "methods_and_checks": ["Plane-wave PAW DFT in our DFT code, on a neutral, free-standing sheet. r²SCAN+rVV10 (in TaS₂ and NbS₂, rev-vdW-DF2) relaxed the minima and paths, which the learned potential PET-MAD-S 1.6 proposed, and the other functionals are single points at its structures. The barriers are unchecked, as we found no measured one for a metal's passage through a known opening. Against related measurements, mostly on supported sheets or bulk crystals, r²SCAN+rVV10 missed two of our marks. Taking a top under the free atom's energy plus 0.3 eV as passable, it gave 4 of 5 reported outcomes (3 of them inferred with DFT's help), but not the only one that was blocked, Au at bilayer silica. For K on graphene it gave a binding 46% (0.46 eV) stronger, and a height just over 7% lower, than those on graphite, against marks of 25% and 7%. It met our marks on 6 bond lengths in graphene's holes (1.2% off on average; 4 are EXAFS fits of N-doped carbon powders) and on adatoms' sites and magnetism (5 of 6 right, but not Co's site). The search can miss a lower path or minimum. A second one, with other random starts and twice the effort, moved 5 of 58 random cases' barriers by over 0.1 eV: one down by 0.4 eV (53%), and four up by 8 to 14%. Another learned potential led DFT to a barrier over 0.1 eV lower in 2 of 27 (by 4 to 5%), and to such a deeper minimum in 1 of 28 (by 7% of its binding). Cells about twice as large moved 10 barriers by 0.05 eV on average (1.5% of their mean, but 45% of the smallest), and their binding energies by up to 7%, though the cases that depend most on the k-mesh weren't among them. In 4 cases VASP, on the same structures, differed by up to 0.02 eV in the barrier (at most 8%) and up to 0.13 eV in the binding energy (29% of that one)."], "members": [{"member": "a 21.8° tilt boundary of pentagons and heptagons, with B–B bonds", "r²SCAN+rVV10": 1.92, "HSE06+rVV10": 2.15, "rev-vdW-DF2": 2.27, "RPBE": 1.42}, {"member": "a 21.8° tilt boundary of pentagons and heptagons, with N–N bonds", "r²SCAN+rVV10": 4.1, "HSE06+rVV10": 3.97, "rev-vdW-DF2": 4.62, "RPBE": 4.35}, {"member": "no defect", "r²SCAN+rVV10": 1.01, "HSE06+rVV10": 1.11, "rev-vdW-DF2": 1.09, "RPBE": 0.46}, {"member": "a single B vacancy", "r²SCAN+rVV10": 11.89, "HSE06+rVV10": 12.41, "rev-vdW-DF2": 12.22, "RPBE": 11.41}, {"member": "a single B vacancy whose 3 rim atoms are replaced by O", "note": "In its deepest minimum the guest has opened a bond of the sheet, and pushed one O 2.4 Å from its site. That minimum still counts, as each atom keeps at least half of its bonds.", "r²SCAN+rVV10": 1.73, "HSE06+rVV10": 1.76, "rev-vdW-DF2": 2.23, "RPBE": 1.61}, {"member": "a single N vacancy", "note": "In r²SCAN+rVV10 a minimum with an atom of the sheet out of its place lies 1.1 eV deeper.", "r²SCAN+rVV10": 3.6, "HSE06+rVV10": 3.99, "rev-vdW-DF2": 4.04, "RPBE": 3.33}, {"member": "a divacancy", "note": "A fresh run at the top of the path ended 0.14 eV over the relaxation's electronic state. The lower energy is given, and the other runs there started from the fresh one.", "r²SCAN+rVV10": 9.26, "HSE06+rVV10": 9.64, "rev-vdW-DF2": 9.34, "RPBE": 8.5}, {"member": "a four-atom hole (one B and its three neighbours)", "r²SCAN+rVV10": 3.83, "HSE06+rVV10": 3.92, "rev-vdW-DF2": 4.14, "RPBE": 3.38}, {"member": "a four-atom hole (one N and its three neighbours)", "r²SCAN+rVV10": 14.25, "HSE06+rVV10": 14.39, "rev-vdW-DF2": 13.41, "RPBE": 12.32}, {"member": "a four-atom hole (one N and its three neighbours) whose 6 rim atoms are replaced by O", "r²SCAN+rVV10": 1.52, "HSE06+rVV10": 1.63, "rev-vdW-DF2": 1.89, "RPBE": 0.72}, {"member": "a four-atom hole (one N and its three neighbours) whose 6 rim atoms each carry one H", "r²SCAN+rVV10": 1.08, "HSE06+rVV10": 1.17, "rev-vdW-DF2": 1.18, "RPBE": 0.56}, {"member": "a six-atom hole (one ring)", "r²SCAN+rVV10": 8.1, "HSE06+rVV10": 8.23, "rev-vdW-DF2": 8.24, "RPBE": 7.63}, {"member": "a six-atom hole (one ring) whose 6 rim atoms each carry one H", "r²SCAN+rVV10": 1.25, "HSE06+rVV10": 1.29, "rev-vdW-DF2": 1.56, "RPBE": 0.9}], "agreement": {"margin": 0.1, "all methods": {"on_each_member's_sign": {"agree": 13, "disagree": 0}, "on_each_pair's_order": {"agree": 72, "disagree": 2, "too_close_to_tell": 4}}, "HSE06+rVV10 against r²SCAN+rVV10": {"on_each_member's_sign": {"agree": 13, "disagree": 0}, "on_each_pair's_order": {"agree": 74, "disagree": 0, "too_close_to_tell": 4}, "mean_difference": 0.163, "mean_absolute_difference_as_percent_of_the_mean_size": 3.7, "mean_absolute_difference_in_changes_between_members_as_percent_of_their_mean_size": 4.0}, "rev-vdW-DF2 against r²SCAN+rVV10": {"on_each_member's_sign": {"agree": 13, "disagree": 0}, "on_each_pair's_order": {"agree": 75, "disagree": 0, "too_close_to_tell": 3}, "mean_difference": 0.207, "mean_absolute_difference_as_percent_of_the_mean_size": 6.9, "mean_absolute_difference_in_changes_between_members_as_percent_of_their_mean_size": 6.7}, "RPBE against r²SCAN+rVV10": {"on_each_member's_sign": {"agree": 13, "disagree": 0}, "on_each_pair's_order": {"agree": 74, "disagree": 2, "too_close_to_tell": 2}, "mean_difference": -0.535, "mean_absolute_difference_as_percent_of_the_mean_size": 11.7, "mean_absolute_difference_in_changes_between_members_as_percent_of_their_mean_size": 10.0}}}]}